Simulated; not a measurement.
{"formula": "La2Sc2Ga2O", "space_group": "I4/mmm", "property": "relaxed structure and formation energy", "method": {"name": "r²SCAN", "program": "dft", "known_error": "On alloys and other crystals with few anions or none in our tests, it missed measured formation enthalpies by 0.05 eV per atom and volumes by 1.5% on average. Its competing phases and elements may have used one too. Put on one zero, their energies agreed within 0.13 meV per atom in nine of ten, but about one magnetic run in fifty ended in another state."}, "notes": ["A learned potential took the relaxation's first steps, and DFT finished it. No distortion of lower symmetry was looked for, except any that an order of spins or orbitals brings, so the crystal may be unstable against one.", "The hull is built from a list of measured and predicted phases of these elements, in the same method. Most of those were relaxed by a learned potential and then loosely by DFT, which in a few left the potential's cell as it was.", "In our tests the cohesive energies of 22 transition metals missed by 0.4 eV per atom on average, and a compound carries its elements' errors in proportion.", "The states at the Fermi level are averaged over about 0.1 eV.", "Our list of phases has no other structure of this formula, so none was compared."], "structure": {"cell": {"a": 4.393, "c": 16.34}, "sites": [["La", "4e", 0, 0, 0.1671], ["Sc", "4c", 0, 0.5, 0], ["Ga", "4e", 0, 0, 0.3788], ["O", "2a", 0, 0, 0]], "relaxed_in": "r²SCAN", "before_relaxation": {"source": "a calculated one from the Alexandria database", "space_group": "I4/mmm", "cell": {"a": 4.413, "c": 16.234}, "sites": [["La", "4e", 0, 0, 0.169], ["Sc", "4c", 0, 0.5, 0], ["Ga", "4e", 0, 0, 0.3784], ["O", "2a", 0, 0, 0]]}}, "values": {"formation_energy_eV_per_atom": -1.441, "energy_above_hull_meV_per_atom": 0, "cohesive_energy_eV_per_atom": 4.93, "band_gap_eV": 0.0, "states_at_fermi_level_per_eV_per_atom": 0.33, "unenhanced_sommerfeld_coefficient_mJ_per_K2_per_mol_of_atoms": 0.78, "density_g_per_cm3": 5.51, "volume_Å3_per_atom": 22.53, "magnetic_order": "none", "dimensions_of_bonding": 3, "is_polar": false, "nearest_neighbours_Å": {"Sc–O": 2.2, "La–O": 2.73, "Sc–Ga": 2.96}, "neighbours": {"La": "1 O at 2.73 Å, 5 Ga (4 at 3.20 and 1 at 3.46 Å) and 4 Sc at 3.50 Å", "Sc": "2 O at 2.20 Å (180° apart), 4 Ga at 2.96 Å, 4 Sc at 3.11 Å and 4 La at 3.50 Å", "Ga": "4 Sc at 2.96 Å and 5 La (4 at 3.20 and 1 at 3.46 Å)", "O": "4 Sc at 2.20 Å and 2 La at 2.73 Å [OSc₄La₂ octahedron]"}, "shortest_distances_of_other_pairs_Å": {"Ga–Ga": 3.96}, "lowest_mixture_of_other_formulas": [{"formula": "La5Ga3", "space_group": "P4/ncc", "share_of_atoms": 0.381, "formation_energy_eV_per_atom": -0.557, "structure_is_from": "the Materials Project"}, {"formula": "Sc2O3", "space_group": "Ia-3", "share_of_atoms": 0.238, "formation_energy_eV_per_atom": -3.857, "structure_is_from": "the Materials Project"}, {"formula": "Sc3Ga2", "space_group": "I4/mcm", "share_of_atoms": 0.238, "formation_energy_eV_per_atom": -0.643, "structure_is_from": "the Materials Project"}, {"formula": "LaScGa", "space_group": "Pnma", "share_of_atoms": 0.143, "formation_energy_eV_per_atom": -0.539, "structure_is_by_analogy": true}], "energy_above_that_mixture_meV_per_atom": -80}, "notes_on_the_results": {"notes": ["The formation energy is relative to double hcp La, hcp Sc (ferromagnetic in r²SCAN, unlike the real metal; the moments lower it by about 40 meV per atom), α-Ga and O₂ molecules.", "The relaxed crystal is itself among the listed phases, one from Alexandria.", "No lower state came from starting with parallel or opposed spins."]}, "run_times": {"relaxation_and_ground_state": ["The learned potential PET-MAD, first guess at the structure, which DFT may not use (7 atoms): 9 s on 4 vCPUs (Intel Xeon).", "r²SCAN single point, 10 runs: from 5 s (7 atoms, 243 k-points, light settings) to 39 s (14 atoms, 128 k-points, spin-polarised, light settings) on 4 vCPUs (AMD EPYC), summing to 2.6 min.", "r²SCAN single point, 2 runs (14 atoms, 128 k-points, spin-polarised, light settings): 12 to 16 s each on 16 vCPUs (AMD EPYC).", "r²SCAN relaxation (7 atoms, 243 k-points, 6 steps): 10 s on 4 vCPUs (AMD EPYC).", "r²SCAN single point with band energies (7 atoms, 400 k-points, bands at 157 k-points): 21 s on 4 vCPUs (AMD EPYC).", "Together these used 21 vCPU-minutes."]}}